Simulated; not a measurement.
{"material": "amorphous GaLaO₃ on monolayer WSe₂", "family": "amorphous insulators on monolayer channels", "design": {"channel": "WSe2", "host": "Ga", "guest": "La", "share": 0.5, "nitrogen": 0}, "what": "one periodic stack of amorphous GaLaO₃ and monolayer WSe₂, with two interfaces", "formula": "Ga25La25W12H8O79Se24", "method": "A stack is periodic, with one perfect trigonal prismatic sheet of 12 formula units between the two faces of a film of the insulator. The film was melted and quenched alone by the learned potential PET-MAD, with every mass set to 25 u, and four hydrogens on each face, which extra anions balance (two H₂O in an oxide). Restraints kept it within 21 Å, the anions apart, and each hydrogen on an anion near its face. That potential, with D3's dispersion, laid the sheet on the film and set the stack's height. Then r²SCAN+rVV10 relaxed its atoms for up to about eight steps at Γ, and r²SCAN at one other k-point lined up the sheet and the film's middle by the potentials at their atoms. The insulator's edges are medians over 6 cells of the glass alone, which PET-MAD quenched and r²SCAN relaxed. They are from PBE0 with 1/ε∞ of exact exchange, in one snapshot of PET-MAD's zero-point and 300 K vibrations. The sheet is cut from the 2H crystal, as r²SCAN+rVV10 relaxes that. Its edges are the free sheet's in HSE06, each moved as spin–orbit coupling moves r²SCAN's. The code is our DFT code, but for the crystal, the spin–orbit shifts and the glass's ε∞, which are VASP's.", "check_against_measurements": {"summary": "This method failed its check, against 20 barriers for holes by photoemission on MoS₂ and WS₂ of one or more layers. A change of insulator was 1.31 eV off (root mean square), where 0.5 was allowed and predicting no change gives 1.28. The values were 1.0 eV off, and the worst, one each of TiO₂ and ZnO, 2.5 eV. Three changes of channel on silica were 0.95 eV off, against 0.57. Six conduction edges by internal photoemission were from 0.4 eV too low to 1.4 eV too high. These figures are from before hydrogen was tethered to the anions in the melt. The channel's gap, which the barrier for electrons subtracts, is unchecked, as are the density, the permittivity and the bonds.", "properties": {}}, "caveats": ["The barriers rest on the dipoles of the film's faces, which the potential and the assumed amount of hydrogen set, and the standard errors leave that out. The potential feels no long-range field, and nothing keeps a film unpolarised. So a stack's barriers are for the film's middle, between faces whose own can differ by 2 eV. An insulator that is grown on a sheet may meet it quite differently, and its screening of the sheet's gap isn't included.", "A stack has a gap if r²SCAN gives it over 0.3 eV at its one k-point. The others are averaged in, and the mean is unsound if they are the majority.", "By our own rule, a cell is partly crystallised if its cations' strongest Bragg peak is over half a perfect crystal's. Glassy ones have 0.15 to 0.4 of it, and some lie between.", "The hybrid's gaps of these glasses can miss those of real films by about 2 eV either way. Silica's is 9.9 eV against a measured 8.9 (Afanas'ev and Stesmans, 2000).", "The quick quench leaves defects in some films, such as molecules of water, or silicon with under four anions."], "this_stack": {"electron_barrier_ev": 1.87, "hole_barrier_ev": 1.644, "r2scan_gap_at_one_k_point_ev": 2.171}, "mean_of_all_stacks": {"electron_barrier_ev": 1.962, "hole_barrier_ev": 1.552, "percent_with_a_gap": 100.0}, "partly_crystallised": false, "strongest_bragg_peak_of_the_cations": 0.334, "closest_pair_across_without_hydrogen": {"atoms": "Se–O", "angstrom": 3.09}, "hydrogens_on_no_anion": 0, "oxygens_with_two_or_more_hydrogens": 0, "quench_ps": 15.3, "structure_from_learned_potential": {"lattice_angstrom": [[11.424, 0.0, 0.0], [-5.712, 9.894, 0.0], [0.0, 0.0, 26.458]], "sites_fractional": [["W", 0.1659, 0.6498, 0.0523], ["Se", 0.8305, 0.3159, 0.9896], ["Se", 0.832, 0.3183, 0.1156], ["W", 0.3317, 0.9847, 0.0536], ["Se", 0.999, 0.6506, 0.9891], ["Se", 0.9983, 0.6514, 0.1127], ["W", 0.1644, 0.1503, 0.0529], ["Se", 0.8306, 0.816, 0.9905], ["Se", 0.8323, 0.8177, 0.1151], ["W", 0.3313, 0.4852, 0.0534], ["Se", 0.9987, 0.1515, 0.9896], ["Se", 0.9974, 0.1507, 0.1151], ["W", 0.4986, 0.8166, 0.0533], ["Se", 0.1657, 0.4836, 0.9896], ["Se", 0.1639, 0.484, 0.116], ["W", 0.4976, 0.3165, 0.0533], ["Se", 0.1678, 0.9859, 0.9899], ["Se", 0.1637, 0.9837, 0.116], ["W", 0.6635, 0.6497, 0.0528], ["Se", 0.3309, 0.3182, 0.9909], ["Se", 0.3308, 0.3175, 0.116], ["W", 0.8314, 0.9844, 0.0524], ["Se", 0.4974, 0.6501, 0.99], ["Se", 0.499, 0.6509, 0.1163], ["W", 0.6649, 0.1511, 0.0529], ["Se", 0.3323, 0.818, 0.9916], ["Se", 0.3311, 0.8167, 0.116], ["W", 0.8305, 0.4823, 0.0519], ["Se", 0.4973, 0.15, 0.9904], ["Se", 0.4987, 0.1511, 0.1164], ["W", 0.9998, 0.8195, 0.0518], ["Se", 0.6627, 0.4816, 0.9904], ["Se", 0.6659, 0.4842, 0.1155], ["W", 0.998, 0.3182, 0.0525], ["Se", 0.6635, 0.9833, 0.9898], ["Se", 0.6659, 0.9845, 0.1157], ["O", 0.9118, 0.8275, 0.6949], ["O", 0.9234, 0.7585, 0.8438], ["La", 0.0699, 0.1378, 0.5369], ["O", 0.4173, 0.2019, 0.3015], ["O", 0.3422, 0.2781, 0.6829], ["Ga", 0.9111, 0.6663, 0.595], ["O", 0.9493, 0.0073, 0.6042], ["O", 0.5299, 0.9806, 0.3432], ["La", 0.2113, 0.5841, 0.6168], ["La", 0.0842, 0.6832, 0.7256], ["La", 0.1584, 0.8795, 0.8561], ["Ga", 0.2344, 0.3581, 0.4412], ["La", 0.4375, 0.4537, 0.5475], ["O", 0.9094, 0.3821, 0.4986], ["Ga", 0.4726, 0.3683, 0.4287], ["Ga", 0.3491, 0.1853, 0.6242], ["O", 0.6433, 0.2555, 0.8752], ["La", 0.9801, 0.462, 0.2786], ["Ga", 0.6583, 0.854, 0.7649], ["La", 0.5988, 0.7465, 0.4573], ["O", 0.0217, 0.1411, 0.7057], ["O", 0.3608, 0.4978, 0.6323], ["O", 0.8156, 0.2996, 0.4034], ["Ga", 0.4761, 0.4481, 0.6605], ["O", 0.4183, 0.5033, 0.4342], ["La", 0.8234, 0.8855, 0.8699], ["O", 0.0405, 0.0882, 0.2835], ["La", 0.3122, 0.1008, 0.7441], ["O", 0.6224, 0.9966, 0.7636], ["O", 0.3639, 0.7689, 0.4231], ["La", 0.1928, 0.3537, 0.7171], ["O", 0.5845, 0.7569, 0.8217], ["Ga", 0.3055, 0.7745, 0.4892], ["La", 0.8242, 0.503, 0.8391], ["La", 0.5021, 0.5237, 0.8119], ["O", 0.5965, 0.3882, 0.7956], ["O", 0.6729, 0.5964, 0.8773], ["O", 0.9781, 0.6392, 0.2254], ["O", 0.6048, 0.3892, 0.386], ["O", 0.1428, 0.4479, 0.4247], ["Ga", 0.9216, 0.8015, 0.7707], ["Ga", 0.9789, 0.307, 0.3992], ["O", 0.259, 0.9308, 0.381], ["O", 0.4148, 0.3497, 0.8769], ["Ga", 0.0114, 0.0017, 0.6683], ["O", 0.2306, 0.8822, 0.4985], ["O", 0.0392, 0.9675, 0.4757], ["O", 0.8056, 0.2511, 0.2895], ["O", 0.1833, 0.0266, 0.6544], ["O", 0.3762, 0.0863, 0.8298], ["O", 0.5388, 0.3626, 0.4908], ["O", 0.6384, 0.8134, 0.6974], ["O", 0.4844, 0.8983, 0.5088], ["O", 0.0933, 0.6357, 0.8126], ["O", 0.1437, 0.6329, 0.3346], ["Ga", 0.901, 0.9295, 0.3093], ["O", 0.6154, 0.5549, 0.7014], ["O", 0.2874, 0.2392, 0.4175], ["O", 0.0619, 0.8352, 0.3135], ["O", 0.7181, 0.6487, 0.4282], ["La", 0.5796, 0.0365, 0.8511], ["La", 0.1864, 0.2518, 0.859], ["O", 0.0141, 0.6975, 0.4254], ["Ga", 0.4189, 0.9446, 0.3991], ["O", 0.0063, 0.2901, 0.2288], ["Ga", 0.7837, 0.8829, 0.5754], ["O", 0.8011, 0.939, 0.5068], ["O", 0.3962, 0.0532, 0.608], ["O", 0.765, 0.2098, 0.678], ["La", 0.6373, 0.2282, 0.3408], ["O", 0.8282, 0.533, 0.312], ["Ga", 0.6503, 0.9212, 0.3505], ["Ga", 0.9325, 0.1789, 0.2872], ["O", 0.4122, 0.4719, 0.3187], ["La", 0.8046, 0.504, 0.4558], ["O", 0.2966, 0.3015, 0.7827], ["O", 0.2866, 0.5379, 0.8465], ["O", 0.7731, 0.7253, 0.6057], ["O", 0.8315, 0.3569, 0.7765], ["La", 0.6516, 0.5921, 0.343], ["O", 0.3595, 0.8482, 0.8743], ["La", 0.4315, 0.1124, 0.5182], ["O", 0.514, 0.1659, 0.7108], ["Ga", 0.5124, 0.832, 0.5686], ["O", 0.5569, 0.7364, 0.3585], ["O", 0.8399, 0.9067, 0.7809], ["O", 0.0501, 0.3616, 0.5793], ["O", 0.7856, 0.0012, 0.3041], ["O", 0.0759, 0.3327, 0.7973], ["O", 0.5169, 0.3616, 0.6099], ["O", 0.984, 0.1794, 0.446], ["O", 0.2982, 0.8803, 0.7004], ["O", 0.8017, 0.7621, 0.2811], ["O", 0.5341, 0.691, 0.5426], ["O", 0.9602, 0.9518, 0.3758], ["Ga", 0.0867, 0.4377, 0.512], ["O", 0.6499, 0.1884, 0.541], ["Ga", 0.1056, 0.4889, 0.8288], ["Ga", 0.1131, 0.7598, 0.3662], ["O", 0.7951, 0.0731, 0.8507], ["O", 0.9786, 0.4214, 0.8818], ["La", 0.7329, 0.1314, 0.4749], ["O", 0.0907, 0.7406, 0.6213], ["O", 0.7311, 0.9623, 0.4149], ["O", 0.3828, 0.8069, 0.6143], ["O", 0.1344, 0.5203, 0.6972], ["La", 0.8247, 0.3036, 0.5989], ["O", 0.2848, 0.1969, 0.5596], ["O", 0.1128, 0.8909, 0.7707], ["La", 0.8583, 0.1758, 0.7618], ["O", 0.9207, 0.6782, 0.5245], ["O", 0.8455, 0.5038, 0.6276], ["La", 0.3135, 0.592, 0.36], ["Ga", 0.9204, 0.6987, 0.2794], ["Ga", 0.5004, 0.2646, 0.849], ["O", 0.6738, 0.9468, 0.5987], ["O", 0.5271, 0.1009, 0.4342], ["La", 0.1951, 0.0817, 0.3454], ["La", 0.7036, 0.3803, 0.7151], ["O", 0.0714, 0.03, 0.8721], ["O", 0.2108, 0.3651, 0.5089], ["Ga", 0.9093, 0.9881, 0.4369], ["Ga", 0.2471, 0.9006, 0.6358], ["Ga", 0.0511, 0.8131, 0.4817], ["O", 0.2153, 0.616, 0.523], ["La", 0.5475, 0.995, 0.6769], ["O", 0.044, 0.3145, 0.3353], ["O", 0.8603, 0.6181, 0.7561], ["Ga", 0.7301, 0.7283, 0.6756], ["H", 0.0749, 0.2759, 0.2138], ["H", 0.0234, 0.7, 0.1977], ["H", 0.4106, 0.1827, 0.2658], ["H", 0.3916, 0.3868, 0.3034], ["H", 0.3482, 0.7874, 0.9014], ["H", 0.3369, 0.6345, 0.8529], ["H", 0.9228, 0.3238, 0.8808], ["H", 0.6142, 0.5391, 0.9038]]}, "structure_after_r2scan": {"lattice_angstrom": [[11.424, 0.0, 0.0], [-5.712, 9.894, 0.0], [0.0, 0.0, 26.458]], "sites_fractional": [["W", 0.1246, 0.5777, 0.0485], ["Se", 0.7928, 0.246, 0.9847], ["Se", 0.7919, 0.2464, 0.1118], ["W", 0.2932, 0.9124, 0.049], ["Se", 0.9588, 0.58, 0.9851], ["Se", 0.9573, 0.5765, 0.1111], ["W", 0.1249, 0.0788, 0.0494], ["Se", 0.7933, 0.7464, 0.9865], ["Se", 0.7924, 0.7456, 0.1124], ["W", 0.2926, 0.4124, 0.0489], ["Se", 0.9592, 0.0798, 0.9862], ["Se", 0.9586, 0.0798, 0.1127], ["W", 0.4589, 0.7449, 0.0491], ["Se", 0.1258, 0.4114, 0.9854], ["Se", 0.1256, 0.4124, 0.1119], ["W", 0.459, 0.246, 0.0485], ["Se", 0.126, 0.9125, 0.9863], ["Se", 0.1261, 0.9121, 0.1123], ["W", 0.6253, 0.579, 0.0488], ["Se", 0.2905, 0.2445, 0.9858], ["Se", 0.2926, 0.2459, 0.1121], ["W", 0.7926, 0.9131, 0.0495], ["Se", 0.4588, 0.5789, 0.9854], ["Se", 0.4592, 0.5788, 0.1122], ["W", 0.6263, 0.0801, 0.0484], ["Se", 0.2915, 0.744, 0.9865], ["Se", 0.2914, 0.7445, 0.1121], ["W", 0.7913, 0.4117, 0.0478], ["Se", 0.4587, 0.0794, 0.9853], ["Se", 0.4599, 0.0799, 0.1117], ["W", 0.9591, 0.7453, 0.0492], ["Se", 0.6247, 0.4125, 0.9851], ["Se", 0.6258, 0.4122, 0.1117], ["W", 0.9582, 0.2457, 0.049], ["Se", 0.6253, 0.9117, 0.9855], ["Se", 0.6254, 0.9133, 0.112], ["O", 0.9228, 0.8596, 0.6955], ["O", 0.9296, 0.7854, 0.8436], ["La", 0.0914, 0.1236, 0.5282], ["O", 0.4039, 0.1941, 0.32], ["O", 0.3518, 0.3126, 0.6812], ["Ga", 0.922, 0.6868, 0.5969], ["O", 0.967, 0.0145, 0.5969], ["O", 0.5314, 0.9877, 0.3426], ["La", 0.2381, 0.6353, 0.6227], ["La", 0.0933, 0.7105, 0.7286], ["La", 0.1662, 0.9087, 0.8558], ["Ga", 0.233, 0.3627, 0.446], ["La", 0.4414, 0.4769, 0.5467], ["O", 0.9284, 0.3858, 0.505], ["Ga", 0.4879, 0.3996, 0.4292], ["Ga", 0.3724, 0.2186, 0.625], ["O", 0.6459, 0.2795, 0.8779], ["La", 0.9881, 0.4729, 0.2794], ["Ga", 0.6633, 0.8787, 0.7639], ["La", 0.6039, 0.7626, 0.4567], ["O", 0.0199, 0.1664, 0.7008], ["O", 0.3789, 0.5351, 0.629], ["O", 0.8253, 0.3084, 0.4095], ["Ga", 0.4884, 0.4824, 0.6596], ["O", 0.4192, 0.5182, 0.4449], ["La", 0.8288, 0.9091, 0.8707], ["O", 0.049, 0.1042, 0.2945], ["La", 0.3204, 0.1362, 0.7443], ["O", 0.6257, 0.0207, 0.7639], ["O", 0.3804, 0.7777, 0.4249], ["La", 0.1966, 0.3788, 0.7142], ["O", 0.5855, 0.7783, 0.82], ["Ga", 0.3233, 0.7888, 0.491], ["La", 0.8314, 0.53, 0.8382], ["La", 0.5082, 0.5469, 0.8101], ["O", 0.6004, 0.4081, 0.7952], ["O", 0.6776, 0.6144, 0.8778], ["O", 0.016, 0.6702, 0.2226], ["O", 0.6245, 0.4097, 0.3899], ["O", 0.1548, 0.46, 0.4247], ["Ga", 0.9301, 0.8323, 0.7703], ["Ga", 0.9901, 0.3221, 0.4003], ["O", 0.2598, 0.9267, 0.389], ["O", 0.4203, 0.3773, 0.878], ["Ga", 0.0171, 0.0289, 0.6646], ["O", 0.2391, 0.8875, 0.5009], ["O", 0.0619, 0.9728, 0.4603], ["O", 0.8104, 0.2641, 0.2943], ["O", 0.1944, 0.0619, 0.6561], ["O", 0.3808, 0.1146, 0.8299], ["O", 0.551, 0.3855, 0.4924], ["O", 0.6531, 0.8469, 0.6953], ["O", 0.5047, 0.9173, 0.5074], ["O", 0.0983, 0.6614, 0.8158], ["O", 0.1601, 0.64, 0.334], ["Ga", 0.9007, 0.9381, 0.3049], ["O", 0.623, 0.5855, 0.7033], ["O", 0.3042, 0.2557, 0.4254], ["O", 0.0799, 0.8464, 0.3161], ["O", 0.7168, 0.6534, 0.4344], ["La", 0.5844, 0.0621, 0.8513], ["La", 0.1903, 0.2773, 0.8575], ["O", 0.0148, 0.69, 0.4251], ["Ga", 0.4278, 0.9519, 0.4004], ["O", 0.0046, 0.2879, 0.2296], ["Ga", 0.7917, 0.8897, 0.5697], ["O", 0.8279, 0.9515, 0.5001], ["O", 0.4033, 0.0752, 0.6077], ["O", 0.7707, 0.2348, 0.6798], ["La", 0.641, 0.2364, 0.3477], ["O", 0.8497, 0.5561, 0.3091], ["Ga", 0.6552, 0.9323, 0.3492], ["Ga", 0.9355, 0.1909, 0.2911], ["O", 0.4391, 0.4724, 0.3354], ["La", 0.8019, 0.5025, 0.4636], ["O", 0.3026, 0.328, 0.7815], ["O", 0.2892, 0.5578, 0.8445], ["O", 0.7892, 0.7441, 0.6077], ["O", 0.843, 0.3877, 0.7751], ["La", 0.6893, 0.6217, 0.3472], ["O", 0.3668, 0.8854, 0.881], ["La", 0.4465, 0.1365, 0.5165], ["O", 0.5149, 0.1971, 0.7046], ["Ga", 0.5455, 0.8667, 0.5683], ["O", 0.5712, 0.7477, 0.3578], ["O", 0.845, 0.9345, 0.7819], ["O", 0.0726, 0.4196, 0.5927], ["O", 0.7856, 0.0097, 0.3004], ["O", 0.0779, 0.3533, 0.7957], ["O", 0.5324, 0.3951, 0.6101], ["O", 0.0102, 0.1847, 0.4368], ["O", 0.3045, 0.9017, 0.6987], ["O", 0.8218, 0.777, 0.2722], ["O", 0.5882, 0.7343, 0.5469], ["O", 0.9157, 0.9089, 0.3732], ["Ga", 0.1043, 0.4566, 0.5231], ["O", 0.6642, 0.2234, 0.5379], ["Ga", 0.1073, 0.5096, 0.827], ["Ga", 0.1209, 0.7579, 0.367], ["O", 0.7962, 0.093, 0.8545], ["O", 0.9809, 0.4377, 0.8807], ["La", 0.7459, 0.1389, 0.4794], ["O", 0.1019, 0.7697, 0.6221], ["O", 0.7345, 0.9819, 0.4136], ["O", 0.4236, 0.8438, 0.615], ["O", 0.1686, 0.5648, 0.7051], ["La", 0.8406, 0.3263, 0.6003], ["O", 0.3053, 0.2193, 0.5591], ["O", 0.1217, 0.9213, 0.7703], ["La", 0.862, 0.199, 0.7595], ["O", 0.9342, 0.6929, 0.5258], ["O", 0.8578, 0.5261, 0.6313], ["La", 0.3261, 0.5957, 0.3626], ["Ga", 0.9459, 0.7212, 0.2759], ["Ga", 0.5056, 0.291, 0.8504], ["O", 0.7157, 0.9975, 0.5874], ["O", 0.5389, 0.1116, 0.4342], ["La", 0.181, 0.0728, 0.3625], ["La", 0.7118, 0.4098, 0.7136], ["O", 0.0786, 0.0562, 0.8743], ["O", 0.1993, 0.3611, 0.5142], ["Ga", 0.9078, 0.9879, 0.4324], ["Ga", 0.2471, 0.9356, 0.638], ["Ga", 0.0623, 0.8143, 0.4782], ["O", 0.2536, 0.631, 0.5262], ["La", 0.552, 0.0234, 0.6764], ["O", 0.0512, 0.3357, 0.3353], ["O", 0.8665, 0.6476, 0.7557], ["Ga", 0.7421, 0.7565, 0.676], ["H", 0.0789, 0.276, 0.2193], ["H", 0.0944, 0.7448, 0.2075], ["H", 0.3875, 0.1547, 0.2866], ["H", 0.4144, 0.3818, 0.3242], ["H", 0.3479, 0.8, 0.8951], ["H", 0.3453, 0.6546, 0.8485], ["H", 0.9234, 0.3403, 0.8778], ["H", 0.6093, 0.5494, 0.9005]]}, "definitions": "The barrier for holes is the channel's valence edge less the insulator's, and that for electrons is the insulator's conduction edge less the channel's. By our own rule, the glass's valence edge passes over one filled level for every 20 anions, which in oxides usually puts it 0.2 to 0.7 eV under the highest, and with nitrogen can put it further. Its conduction edge passes over up to as many empty levels that are spread over fewer than ten atoms.", "run_times": ["r²SCAN and HSE06 on the channel in our DFT code, 2 runs (3 to 12 atoms): 24 to 45 s each on 16 vCPUs (AMD EPYC, Intel Xeon).", "melt, quench and vibrations of the glass with PET-MAD, 6 runs (105 atoms): 1,977 to 2,139 s each on 4 vCPUs (AMD EPYC).", "r²SCAN relaxation of the glass in our DFT code, 6 runs (105 atoms): 121 to 1,697 s each on 16 vCPUs (AMD EPYC).", "levels of the glass in our DFT code, once with HSE06 and twice with dielectric-dependent PBE0, 6 runs (105 atoms): 342 to 593 s each on 16 vCPUs (AMD EPYC, Intel Xeon).", "melt and quench of the film with PET-MAD, 16 runs (137 atoms): 2,317 to 4,117 s each on 4 vCPUs (AMD EPYC).", "relaxation of the sheet on the film with PET-MAD and D3, 16 runs (173 atoms): 213 to 679 s each on 4 vCPUs (AMD EPYC, Intel Xeon).", "r²SCAN+rVV10 relaxation of the stack in our DFT code, 16 runs (173 atoms): 102 to 231 s each on 16 vCPUs (AMD EPYC, Intel Xeon)."]}